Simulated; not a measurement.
{"formula": "Ti3CrC2As2", "space_group": "P3m1", "property": "magnetic moments under pressure", "method": {"name": "r²SCAN, from cells of slightly less and more volume with the shape and atoms relaxed, at 0 K", "program": "dft", "known_error": "In our tests of r²SCAN on three strongly magnetic metals, the net moment's fall with pressure was within 12% of the measured one in two of them, but three times too small in YFe₂, and in 29 crystals whose d ln m/d ln V was 1 or more, another meta-GGA found no magnetic order in half, and typically differed by a factor of two in the rest."}, "notes": ["The remaining notes are on the crystal's structure and ground state.", "r²SCAN puts the magnetic metals Cr, Fe and Co too low in energy beside many of their compounds, so one that has been made can seem unstable, most of all where that element is among its competing phases.", "A non-collinear magnetic order, of which none was calculated, may be lower.", "r²SCAN can give a metal moments that are too large, or that the real one lacks, and can choose the wrong order."], "caution": "The crystal's structure or ground state is in some doubt; see the notes after the results.", "structure": {"cell": {"a": 3.203, "c": 11.626}, "sites": [["Ti", "1a", 0, 0, 0], ["Ti", "1a", 0, 0, 0.3146], ["Ti", "1b", "1/3", "2/3", 0.5097], ["Cr", "1b", "1/3", "2/3", 0.8154], ["C", "1c", "2/3", "1/3", 0.4124], ["C", "1c", "2/3", "1/3", 0.9072], ["As", "1a", 0, 0, 0.6709], ["As", "1b", "1/3", "2/3", 0.1571]], "relaxed_in": "r²SCAN", "starting_structure": "a calculated one from the Open Quantum Materials Database"}, "values": {"log_moment_slope_with_log_volume": 2.33, "hydrostatic_bulk_modulus_GPa": 166}, "ground_state": {"method": "r²SCAN", "program": "dft", "energy_above_hull_meV_per_atom": 66, "magnetic_order": "antiferromagnetic"}, "notes_on_the_results": {"notes": ["With 2% less and more volume (steps of 0.02 in ln V), and the shape and atoms relaxed, in the same magnetic order, the pressure changes by +3.44 and −3.18 GPa, which is a bulk modulus of 166 GPa. Each 1% of volume changes a by 0.37% and c by 0.26%.", "The integral of the spin density's size, which is 0.34 μB per atom, changes by −4.84% when squeezed and by +4.50% when stretched, so d ln m/d ln V is 2.33.", "The remaining notes are on the crystal's structure and ground state.", "In its magnetic order, a distortion shifts atoms by up to 0.06 Å, which is averaged out in the structure that is given."]}, "run_times": {"this_property": ["r²SCAN relaxation in a fixed cell, 9 runs (32 atoms, 216 k-points, spin-polarised): from 2.2 min (2 steps) to 4.8 min (4 steps) on 16 vCPUs, summing to 29 min."]}}